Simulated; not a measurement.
{"formula": "Ta3Cr8In", "space_group": "P3m1", "property": "band gap", "method": {"name": "HSE06, without phonons or spin–orbit coupling", "program": "dft", "known_error": "In our tests HSE06 closed several narrow gaps, of up to 0.3 eV, and an optical one of 0.75 eV. A zero can also be false where the real crystal has a lower symmetry."}, "notes": ["The remaining notes are on the crystal's structure and ground state.", "r²SCAN puts the magnetic metals Cr, Fe and Co too low in energy beside many of their compounds, so one that has been made can seem unstable, most of all where that element is among its competing phases."], "structure": {"cell": {"a": 4.874, "c": 8.023}, "sites": [["Ta", "1a", 0, 0, 0], ["Ta", "1a", 0, 0, 0.3756], ["Ta", "1b", "1/3", "2/3", 0.4955], ["Cr", "1c", "2/3", "1/3", 0.4378], ["Cr", "1c", "2/3", "1/3", 0.9391], ["Cr", "3d", 0.4969, 0.5031, 0.1893], ["Cr", "3d", 0.8358, 0.1642, 0.6842], ["In", "1b", "1/3", "2/3", 0.8728]], "relaxed_in": "r²SCAN", "starting_structure": "a guess, made by putting other elements into a known structure and scaling its cell"}, "values": {"band_gap_eV": 0.0, "band_gap_with_spin_orbit_eV": null}, "ground_state": {"method": "r²SCAN", "program": "dft", "energy_above_hull_meV_per_atom": 163, "band_gap_eV": 0.0, "band_gap_with_spin_orbit_eV": 0.0, "magnetic_order": "none"}, "notes_on_the_results": {"notes": ["HSE06 with spin–orbit coupling wasn't run, since so plain a metal would have no gap with it either."]}, "run_times": {"this_property": ["HSE06 single point with band energies (12 atoms, 144 k-points, bands at 2 k-points): 78 s on 16 vCPUs (AMD EPYC)."]}}